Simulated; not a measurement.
{"formula": "Li3LaBi2", "space_group": "P-3m1", "property": "orbital make-up of the electronic states", "method": {"name": "r²SCAN, with Löwdin's projections of the states", "program": "our DFT code", "known_error": "In our tests on 61 crystals, our DFT code and VASP agreed within 0.05 eV on a centre and 1 point on a share nine times in ten, but another choice of orbitals often changes a share by 10 to 60% of itself, and typically moves a centre by 0.1 eV, or by 0.3 for an early metal's d and 0.7 for a metal's p."}, "notes": ["Our DFT code projects the states on free atoms' orbitals, made orthogonal by Löwdin's method, and our own script averages over energy, so counts and shares are approximate.", "A shell's centre is the mean energy of the middle 80% of its filled states, over all its element's atoms, and its marks are the means around their 10% and 90% points. Its count includes its share of the bonds, so a formally empty shell has one too.", "Energies are from the valence-band top, and states are counted down to −12 eV, or −17 for La 5d, Bi 6s and Bi 6p. A shell may have gaps between its marks, so its centre is a mean and needn't be a level. Weight in a distant band can pull a mark far out, and the centre too.", "The shares of the highest filled and the lowest empty state are means over any states that are degenerate with them. Those within 0.3 eV can differ, since a flatter band nearby can outweigh that state.", "The rest of the states lies in shells that aren't named, such as most elements' outer s, or in no orbital, as between the atoms. Most metals' empty p shells aren't projected on, so their neighbours' counts and shares take in part of that weight.", "The d shell of La is wide enough to take in part of the neighbours' states, so its weight in the filled states can be too high.", "The f shell of La is empty in the free atom, so its count is mixed in from other states, and its weight in the filled states depends much on the projection.", "r²SCAN puts the empty f levels of La too low, so their share of the lowest empty states can be too high.", "These states are calculated without spin–orbit coupling, which would split Bi 6p, and could mix or swap the make-up of the band edges.", "The remaining notes are on the crystal's structure and ground state.", "Without spin–orbit coupling, the gap in r²SCAN of a compound of Pb, Bi or Po can be far wider than the real one, as it is in PbTe and Bi₂Te₃.", "With spin–orbit coupling a gap in r²SCAN is usually too narrow, so it needn't be nearer the real one than the gap without."], "structure": {"cell": {"a": 4.733, "c": 7.604}, "sites": [["Li", "1a", 0, 0, 0], ["Li", "2d", "1/3", "2/3", 0.1416], ["La", "1b", 0, 0, 0.5], ["Bi", "2d", "1/3", "2/3", 0.7563]], "relaxed_in": "r²SCAN", "starting_structure": "a measured one from the Crystallography Open Database"}, "values": {"filled_shells": {"La 5d": {"electrons_per_atom": 1.9, "centre_eV": null, "lower_mark_eV": null, "upper_mark_eV": -1.0}, "La 4f": {"electrons_per_atom": 0.2, "centre_eV": -1.19, "lower_mark_eV": -3.3, "upper_mark_eV": -0.4}, "Bi 6s": {"electrons_per_atom": 1.7, "centre_eV": -10.48, "lower_mark_eV": -10.7, "upper_mark_eV": -9.8}, "Bi 6p": {"electrons_per_atom": 4.3, "centre_eV": -1.97, "lower_mark_eV": -3.2, "upper_mark_eV": -0.9}}, "shares_within_0.3_eV_of_the_valence_band_top_percent": {"Bi 6p": 79, "La 4f": 12, "La 5d": 6, "the rest": 3}, "shares_within_0.3_eV_of_the_conduction_band_bottom_percent": {"La 5d": 74, "Bi 6p": 10, "La 4f": 3, "Bi 6s": 1, "the rest": 13}, "shares_of_the_highest_filled_state_percent": {"Bi 6p": 75, "La 4f": 20, "the rest": 5}, "shares_of_the_lowest_empty_state_percent": {"La 5d": 84, "Bi 6p": 4, "the rest": 12}}, "ground_state": {"method": "r²SCAN", "program": "our DFT code", "energy_above_hull_meV_per_atom": 0, "magnetic_order": "none"}, "notes_on_the_results": {"notes": ["Part of La 5d lies far down, among the s bands, which pull its lower mark down to −7.2 eV, and can pull its centre too, which comes out at −2.10 eV, so neither is given as a value."]}, "run_times": {"this_property": ["Our DFT code, r²SCAN single point with density of states (6 atoms, 196 k-points, 1,568-point k-mesh for the density of states): 6 s on 16 vCPUs (AMD EPYC)."]}}